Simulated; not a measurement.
{"step": "Ni(cyclo[CCHCHCHCH])(CH2CHCH2)* → Ni(CH2CHCH2)* + cyclo[CCHCHCHCH]*", "face": "Ni₂Al₃(10-11)", "about": "Part of a network of reactions for the thermal atomic layer deposition of Ni2Al3 on itself. The slab was cut from the crystal at rev-vdW-DF2's lattice (a = 4.023, c = 4.895 Å), and is 8.5 Å thick, with its lowest 56% of atoms held and Al outermost. In rev-vdW-DF2 it had the lowest surface energy of 27 endings of 9 low-index faces that aren't polar, each in its smallest cell, at chemical potentials midway between those of the film's equilibria with its two neighbouring solids. In rev-vdW-DF2's tests of this slab with Cl, CO and an adatom, a finer k-mesh than the energies' moved an energy of adsorption by up to 0.01 eV (0.9%), a wider cell (where the site was the same) by 0.01 eV (0.9%), and more held layers by 0.04 eV (2.9%), where the percentages are of those energies' mean size.", "method": "Plane-wave PAW DFT in our DFT code. rev-vdW-DF2 made the structures and vibrations, from starts that learned potentials proposed, and r²SCAN+rVV10, optB88-vdW and RPBE are single points on those structures. optB88-vdW is close kin to rev-vdW-DF2, so their agreement shows little, and RPBE has no dispersion, so it binds large fragments too weakly. A star marks what is adsorbed. Each fragment is alone in its cell on a clean face, where a film that grows is crowded and rough. Energies are electronic, with no zero-point energy unless they say so. The slab is Al60Ni30, with its lowest 50 atoms held, in a cell of 1.21 nm² by 27.5 Å, with a dipole correction. Its k-mesh is 2×2 shifted for structures and 3×3 for energies, which are extrapolated from a Gaussian smearing of 0.2 eV. Each energy had a search for lower electronic states. rev-vdW-DF2's also tested for a magnet, and the other methods have spin only where it found one. Wavenumbers are with the slab held still, so by the reduced mass the stretch of a bond to one of its atoms is too low, by up to about half where that atom is much the lighter. Reactants and products are each at their lowest found, and apart, from runs that aren't among those timed here. Atoms count as bonded within 1.22 times the sum of their covalent radii plus 0.1 Å, and hollows of different stacking aren't told apart.", "search": "The learned potential PET-MAD began 32 scans, and refined the lowest, which it also tried at 24 other places. Another learned potential climbed from 32 copies of the lowest tops. DFT tried 4 of the lowest paths, and a lower one may exist. Moves between sites and conformers are taken to be faster than the step. One calculator jumped between all these structures, which is the likely cause of any warning on its trajectory's energy.", "known_errors": ["Against 15 barriers of small molecules on Ru, Rh, Ir and NiAl, derived from measurements (three are those of functionals that match molecular beams, one of them RPBE), the mean absolute error was 0.41 eV (46% of the mean size) in rev-vdW-DF2, 0.50 (55%) in r²SCAN+rVV10, 0.35 (39%) in optB88-vdW and 0.16 (18%) in RPBE. On average rev-vdW-DF2 put the 7 from the gas 0.56 eV (77%) too low, the 5 splittings on the surface 0.29 eV (31%) too low and the 3 recombinations 0.28 eV (22%) too high. In rev-vdW-DF2, 29 differences between them of over 0.2 eV (0.87 on average) were 58% off, and 86% had the right sign. So rev-vdW-DF2 missed our pass mark (0.2 eV and 25%, with differences under 50% off and 85% right in sign). RPBE met it. Trends between faces are barely tested. No measured case had a halogen, a precursor or a large ligand, or was on Mo or a silicide.", "In all 26 whole reactions that were checked against tabulated enthalpies (of metal halides, carbonyls and RuO₄), all four methods put the way from the gaseous precursor to the film too far uphill, by a mean 1.6 to 1.9 eV a molecule (47% to 57% of the mean size). Their spread doesn't show this error, and how it's shared among the steps is unknown.", "A random 162 steps were searched again on PET-MAD alone, about three times as hard and from another seed. In rev-vdW-DF2 its top was over 0.1 eV lower (about 14% of a typical barrier) in 24, and that much higher in 11. Only 10 of the lower ones were converged saddles that lead to the products, and those were at most 0.5 eV lower.", "As a test of the program alone, VASP made r²SCAN+rVV10 single points on the same structures for 1099 steps of smaller fragments without spin. Its barriers differed from our DFT code's by a mean 0.004 eV (0.6% of their mean size), and by at most 0.03."], "outcome": "The top is a saddle that was converged on DFT's forces, with a negative curvature along its mode. DFT relaxations from its two sides gave the structures before and after it. Those could stop at 0.05 eV/Å, so either may be a shelf and no true minimum.", "top_above_the_reactants_eV": {"rev-vdW-DF2": 0.42, "r²SCAN+rVV10": 0.52, "optB88-vdW": 0.34, "RPBE": 0.34, "range": "0.18 eV, 44% of their mean size (0.18 eV without RPBE)"}, "reaction_energy_eV": {"rev-vdW-DF2": -0.26, "r²SCAN+rVV10": -0.23, "optB88-vdW": -0.3, "RPBE": -0.46, "range": "0.23 eV, 74% of their mean size (0.07 eV without RPBE)", "signs": "agree"}, "rates": {"about": "By transition-state theory, at kT/h over the highest in free energy of the top and the two sides, with no tunnelling, diffusion or count of equivalent paths. Where two fragments meet, a constant is per site, and is to be multiplied by both coverages. The adsorbate's atoms vibrate harmonically on a rigid slab, with imaginary modes and those under 50 cm⁻¹ raised to that, which understates the entropy of what is loosely bound.", "°C": [200, 300, 400], "forward": {"rev-vdW-DF2_zero_point_change_to_the_top_eV": -0.06, "rev-vdW-DF2_prefactor_over_the_top_at_300_°C_per_s": "5.0e+12", "log10_rate_constant_per_s": {"rev-vdW-DF2": [8.8, 9.5, 10.1], "r²SCAN+rVV10": [7.8, 8.7, 9.3], "optB88-vdW": [9.7, 10.3, 10.7], "RPBE": [9.7, 10.2, 10.6], "range": [1.9, 1.6, 1.4], "range_without_RPBE": [1.9, 1.6, 1.4]}}, "backward": {"rev-vdW-DF2_zero_point_change_to_the_top_eV": -0.04, "rev-vdW-DF2_prefactor_over_the_top_at_300_°C_per_s": "3.8e+12", "log10_rate_constant_per_s": {"rev-vdW-DF2": [5.8, 7.0, 7.9], "r²SCAN+rVV10": [5.0, 6.3, 7.3], "optB88-vdW": [6.2, 7.3, 8.1], "RPBE": [4.4, 5.9, 6.9], "range": [1.8, 1.4, 1.2], "range_without_RPBE": [1.2, 1.0, 0.8]}}}, "in_rev-vdW-DF2": {"apart": {"Ni(cyclo[CCHCHCHCH])(CH2CHCH2)*": "Ni to 4 Al; C to 1 Al (×3)", "Ni(CH2CHCH2)*": "Ni to 4 Al; C to 1 Al", "cyclo[CCHCHCHCH]*": "C to 1 Al (×3)"}, "along_the_path": {"before": {"eV_against_the_top_on_the_structures_mesh": -0.29, "parting_Ni1–C10_Å": 2.07, "bonded": "Ni to 4 Al; C to 1 Al (×4)"}, "top": {"eV_against_the_top_on_the_structures_mesh": 0.0, "parting_Ni1–C10_Å": 3.25, "bonded": "Ni to 4 Al; C to 1 Al (×4)"}, "after": {"eV_against_the_top_on_the_structures_mesh": -0.06, "parting_Ni1–C10_Å": 3.45, "bonded": "Ni to 4 Al; C to 1 Al (×4)"}}, "at_the_top": {"bonds_to_the_slab_Å": {"Ni1–Al(s)": [2.34, 2.36, 2.38, 2.4], "C7–Al(s)": [2.15], "C10–Al(s)": [2.0], "C11–Al(s)": [2.26], "C17–Al(s)": [2.26]}, "own_bonds_Å": {"Ni1–C2": 2.13, "Ni1–C5": 2.05, "C2–C5": 1.39, "C5–C7": 1.47, "C10–C11": 1.43, "C11–C13": 1.45, "C13–C15": 1.38, "C10–C17": 1.44, "C15–C17": 1.45}, "bader_charge_e": -3.66, "bader_charges_e": {"Ni1": -1.5, "C2": -0.15, "C5": -0.11, "C7": -0.5, "C10": -0.59, "C11": -0.41, "C13": -0.09, "C15": -0.09, "C17": -0.41}, "work_function_eV": {"clean": 3.87, "with_it": 3.82}, "largest_move_of_a_slab_atom_Å": 0.43, "wavenumbers_cm-1": "65i 41 83 95 107 140 157 165 183 192 206 290 312 343 391 415 557 613 614 632 686 690 744 801 821 842 870 896 911 940 967 971 980 1046 1089 1112 1162 1233 1273 1300 1333 1360 1399 1443 1499 2913 2981 3010 3015 3019 3030 3102 3121 3123", "structure_Å": "Ni1 0.00 0.00 1.49; C2 0.52 -0.53 3.49; H3 0.72 0.35 4.11; H4 1.34 -1.24 3.38; C5 -0.78 -0.88 3.17; H6 -1.60 -0.22 3.50; C7 -1.17 -2.05 2.37; H8 -2.22 -2.36 2.55; H9 -0.49 -2.91 2.51; C10 1.61 2.80 1.86; C11 1.04 4.07 2.19; H12 -0.04 4.21 2.39; C13 2.07 4.92 2.76; H14 1.93 5.93 3.14; C15 3.26 4.21 2.76; H16 4.22 4.56 3.14; C17 3.00 2.89 2.19; H18 3.62 2.01 2.40; Al(s) -1.54 1.01 -0.04; Al(s) 1.58 -0.85 -0.04; Al(s) 1.01 1.77 0.26; Al(s) -1.06 -1.69 0.26; Al(s) 0.49 4.68 0.09; Al(s) 3.82 2.70 0.09"}}, "doubts": ["Some of these results are doubtful; see the notes after them."], "notes_on_the_results": {"doubts": ["Ni(cyclo[CCHCHCHCH])(CH2CHCH2)* has a ring that lies on the slab, and holds its Ni by only one carbon, so it's well on the way to splitting."]}, "run_times": ["a search for a fragment's poses with the learned potential PET-MAD (108 atoms): 1,486 s on 16 vCPUs (AMD EPYC).", "a search for a step's saddles with the learned potential PET-MAD (108 atoms): 1,438 s on 16 vCPUs (AMD EPYC).", "rev-vdW-DF2 search for a saddle and its ends in our DFT code, with the learned potential PET-MAD choosing the steps (108 atoms): 5,445 s on 16 vCPUs (Intel Xeon).", "rev-vdW-DF2 relaxation of a slab in our DFT code (90 atoms): 31 s on 16 vCPUs (AMD EPYC).", "rev-vdW-DF2 single point on a slab in our DFT code, with a search for lower electronic states, 3 runs (90 to 108 atoms): 22 to 587 s each on 16 vCPUs (AMD EPYC, Intel Xeon).", "r²SCAN+rVV10 single point on a slab in our DFT code, with a search for lower electronic states, 2 runs (90 to 108 atoms): 149 to 209 s each on 16 vCPUs (AMD EPYC, Intel Xeon).", "optB88-vdW single point on a slab in our DFT code, with a search for lower electronic states, 2 runs (90 to 108 atoms): 36 to 123 s each on 16 vCPUs (AMD EPYC, Intel Xeon).", "RPBE single point on a slab in our DFT code, with a search for lower electronic states, 2 runs (90 to 108 atoms): 51 to 205 s each on 16 vCPUs (Intel Xeon).", "searches for saddles and their ends with a learned potential, and not DFT (108 atoms): 35 s on one shared H100.", "rev-vdW-DF2 force constants of an adsorbate by finite differences in our DFT code, 3 runs (108 atoms): 624 to 1,645 s each on 16 vCPUs (AMD EPYC, Intel Xeon)."]}